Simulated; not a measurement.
{"material": "amorphous SiO₂/largely crystalline HfO₂ with an oxide layer of 75% Nb and 25% Mg", "family": "dipole layers between amorphous silica and largely crystalline hafnia", "design": {"dopant": "Mg", "codopant": "Nb", "share": 75}, "added_cations_1e14_per_cm2": {"Mg": 1.81, "Nb": 5.44}, "method": "Learned potentials made this structure. NEP89 quenched the two films, and PET-MAD relaxed them, and then, with every mass set to 25 u, melted the middle of the stack at 5000 K, held it at 3200 K for 4.5 ps, cooled it to 1400 K in 9 ps and then to 100 K, and relaxed it. r²SCAN at 500 eV (PAW, Γ point, dipole correction) then relaxed it for up to 12 steps, towards 0.12 eV/Å. Atoms tagged 0 stayed where the potentials put them, and those tagged 2 moved as one body. The undoped stacks' and crystalline oxides' values were calculated beforehand in the DFT code, with the same PAW files. A threshold shift is the vacuum step of a blank, which is the same stack with a layer of HfO₂, less this stack's.", "check_against_measurements": "This method missed its check: for six elements, differences between mean shifts were 0.32 V off, where 0.25 was allowed and predicting no change gives 0.44. That supports a large change's direction, and not its size. The other quantities are unchecked. No measured shift was compared for Nb.", "limits": "There is no silicon channel, gate metal or fixed charge, and the layer was put at the interface by hand. The potentials have no explicit long-range electrostatics. PET-MAD's energies favour large dipoles more than r²SCAN's do, so it probably exaggerates differences between layers. The slab's free faces can set its gap. The melt's height is fixed by an assumed volume for each oxide, which the added thickness mostly repeats.", "note": "This is one small glass. Its step scatters from glass to glass by 0.6 to 1.2 V, depending on the layer, so only the mean of many is a prediction. A state's shares are as the DFT code divides it among the atoms, and another division would give other shares.", "zero_of_the_shifts": "The blank only adds HfO₂ to HfO₂, which should shift nothing, yet its vacuum step lies 0.26 ± 0.05 V from that of the stack with no layer, for an unknown cause. So the zero of these shifts is unsure by about that much, and those from the blank were mostly more negative than the measured ones. This layer's mean shift is negative from the blank and positive from the stack with no layer, so the calculation doesn't show which way it moves a threshold.", "threshold_shift_of_all_cells_V": {"mean": -0.23, "standard_error": 0.07, "cells": 128, "mean_from_the_stack_with_no_layer": 0.035}, "r2SCAN": {"vacuum_step_hafnia_less_silica_eV": -1.057, "slab_gap_eV": 3.193, "highest_filled_state_shares": {"O": 0.95, "Si": 0.0, "Hf": 0.05, "Mg": 0.0, "Nb": 0.0}, "lowest_empty_state_shares": {"O": 0.32, "Si": 0.01, "Hf": 0.03, "Mg": 0.01, "Nb": 0.64}, "threshold_shift_V": -0.569, "largest_force_left_eV_per_angstrom": 0.074, "dopants": {"Mg": {"effective_coordination_number": 4.65, "oxygen_bond_angstrom": 2.067, "share_of_its_oxygens_on_Si": 0.44, "share_of_its_oxygens_on_Hf": 0.33}, "Nb": {"effective_coordination_number": 4.82, "oxygen_bond_angstrom": 1.926, "share_of_its_oxygens_on_Si": 0.38, "share_of_its_oxygens_on_Hf": 0.42}}, "Si_O_Si_bridges": 42, "oxygens_on_one_Si": 12, "O_O_bonds": 0}, "structure_from_the_learned_potentials": {"cell_angstrom": [10.5, 10.5, 30.0], "elements": "O Si O O O O O O O O O O O Si Si Si O O Si Si O O O O Si Si O Si Si O Si O Si O O O O Si O Si Si O O O Si O O O O O Si O O O O O O O Si O Si O Si O O Si Si Si Si O O O O Hf O O O Hf O O O Hf O O Hf O O Hf Hf O O Hf O O O O Hf O O O O Hf Hf O Hf O Hf Hf O Hf O O O Hf O O Hf O O Hf O O O Hf Hf O Hf O O O O Hf Hf O O Hf O O O O O Hf O O O O O O O O O O Mg Nb Mg O Nb O Nb O O O O Nb Nb O O O Nb", "tags": "1001100011101111001100100000111001101100011111010110100111100001110011001211212221112211222111111221212222212112122211212211211122122112211122211111111111111111111111111", "positions_angstrom": [[7.492, 9.151, 12.199], [8.002, 7.991, 6.361], [7.133, 3.147, 7.732], [8.006, 6.49, 9.803], [1.152, 6.615, 10.85], [8.863, 3.274, 5.824], [6.727, 7.056, 5.975], [1.797, 2.548, 8.811], [1.743, 7.224, 13.462], [4.66, 5.045, 13.375], [3.294, 7.951, 10.247], [3.029, 1.208, 6.897], [9.424, 0.345, 12.007], [6.076, 9.982, 12.193], [9.332, 6.391, 14.339], [4.717, 9.129, 14.895], [7.755, 9.486, 5.7], [6.931, 1.698, 5.475], [4.702, 4.771, 11.743], [1.477, 1.173, 14.113], [6.109, 5.636, 8.107], [7.339, 0.576, 7.836], [0.096, 2.549, 10.944], [2.779, 5.827, 8.713], [5.842, 5.8, 6.52], [6.678, 1.872, 8.603], [9.803, 2.257, 8.28], [6.895, 0.259, 6.277], [4.567, 8.829, 9.726], [10.032, 5.955, 12.911], [0.584, 7.02, 12.3], [10.271, 7.116, 8.492], [10.006, 3.238, 6.962], [1.524, 0.745, 12.537], [4.879, 3.176, 11.452], [5.298, 10.439, 6.279], [5.845, 5.529, 10.849], [6.353, 2.472, 11.631], [10.113, 4.796, 7.407], [2.876, 5.554, 7.113], [8.895, 7.682, 9.151], [7.005, 2.16, 10.16], [7.109, 3.52, 12.626], [5.198, 9.806, 10.847], [9.027, 9.311, 11.676], [7.776, 5.999, 14.118], [8.03, 8.326, 7.946], [3.312, 5.4, 11.218], [1.516, 6.285, 6.528], [5.144, 9.473, 13.384], [0.31, 1.003, 11.505], [4.183, 9.732, 8.445], [6.321, 1.059, 12.404], [0.881, 2.665, 6.312], [4.234, 6.1, 6.39], [9.063, 8.936, 10.12], [5.324, 7.616, 15.11], [3.154, 8.673, 14.861], [2.636, 6.46, 10.196], [3.01, 3.944, 6.92], [10.464, 6.344, 7.068], [6.355, 4.455, 5.705], [4.367, 0.51, 7.483], [10.277, 8.436, 12.234], [0.64, 0.458, 9.973], [6.407, 6.314, 9.549], [2.219, 2.569, 7.231], [7.271, 3.165, 6.119], [0.422, 1.996, 9.42], [5.719, 7.762, 9.411], [9.401, 7.14, 6.062], [5.075, 1.674, 8.385], [7.405, 9.868, 20.528], [9.171, 10.05, 24.097], [3.911, 1.941, 20.867], [0.43, 9.876, 20.636], [5.67, 8.587, 22.703], [9.193, 5.731, 20.397], [2.17, 0.81, 22.517], [2.171, 3.335, 22.705], [7.421, 0.844, 24.472], [7.548, 8.306, 19.128], [0.467, 4.611, 20.59], [0.404, 7.185, 20.891], [7.42, 7.468, 22.993], [3.919, 6.095, 24.464], [9.982, 5.497, 15.524], [3.814, 3.134, 19.156], [2.171, 10.052, 24.098], [3.922, 8.903, 24.524], [9.169, 0.804, 22.514], [5.616, 0.406, 20.381], [7.297, 1.862, 20.662], [6.224, 6.543, 18.775], [9.215, 9.56, 18.815], [7.465, 7.144, 20.863], [7.62, 3.111, 19.027], [3.921, 0.844, 24.468], [2.171, 8.585, 22.706], [3.984, 7.207, 20.736], [5.671, 6.061, 22.512], [2.161, 5.71, 20.447], [3.92, 2.22, 22.997], [9.17, 3.33, 22.708], [5.671, 4.804, 24.093], [7.418, 3.654, 24.523], [3.919, 7.471, 22.995], [0.42, 3.15, 19.104], [7.42, 8.902, 24.52], [0.381, 8.401, 19.226], [2.106, 1.916, 18.937], [0.422, 3.651, 24.523], [7.52, 4.554, 20.691], [5.672, 10.053, 24.097], [9.172, 8.582, 22.705], [0.418, 6.092, 24.473], [9.162, 0.473, 20.372], [3.895, 4.639, 20.628], [9.174, 6.054, 22.512], [2.131, 0.573, 20.422], [2.165, 6.059, 22.514], [3.921, 3.654, 24.523], [9.192, 4.362, 18.799], [5.468, 1.601, 16.682], [0.42, 7.465, 22.998], [2.075, 7.116, 19.025], [5.795, 5.52, 20.441], [1.086, 10.351, 15.013], [0.421, 8.901, 24.525], [7.42, 6.095, 24.464], [1.752, 4.183, 14.683], [2.17, 4.803, 24.096], [7.419, 2.217, 22.998], [2.224, 9.57, 18.863], [2.244, 4.531, 18.655], [0.421, 2.216, 22.997], [5.67, 3.337, 22.703], [9.278, 7.087, 18.922], [5.156, 10.286, 15.91], [0.448, 1.925, 20.881], [5.673, 0.811, 22.516], [9.171, 4.802, 24.097], [0.418, 0.842, 24.469], [9.32, 1.84, 18.948], [6.415, 5.162, 16.163], [5.47, 2.95, 14.933], [8.486, 3.443, 15.018], [5.545, 9.189, 19.034], [0.165, 2.113, 14.228], [7.169, 2.198, 17.278], [4.144, 7.448, 17.6], [1.245, 7.765, 16.674], [2.509, 6.217, 17.326], [3.761, 8.459, 19.266], [3.671, 6.654, 14.187], [7.262, 8.021, 17.034], [5.92, 6.821, 16.833], [9.821, 7.905, 14.707], [0.052, 3.67, 15.354], [3.848, 2.964, 16.906], [2.862, 1.882, 14.563], [3.851, 9.882, 20.725], [3.568, 5.463, 15.817], [1.158, 8.477, 15.034], [7.01, 4.241, 14.432], [0.438, 3.116, 16.993], [5.696, 3.939, 19.007], [5.0, 1.339, 18.644], [3.598, 3.67, 15.178]]}, "structure_after_r2SCAN": {"cell_angstrom": [10.5, 10.5, 30.0], "elements": "O Si O O O O O O O O O O O Si Si Si O O Si Si O O O O Si Si O Si Si O Si O Si O O O O Si O Si Si O O O Si O O O O O Si O O O O O O O Si O Si O Si O O Si Si Si Si O O O O Hf O O O Hf O O O Hf O O Hf O O Hf Hf O O Hf O O O O Hf O O O O Hf Hf O Hf O Hf Hf O Hf O O O Hf O O Hf O O Hf O O O Hf Hf O Hf O O O O Hf Hf O O Hf O O O O O Hf O O O O O O O O O O Mg Nb Mg O Nb O Nb O O O O Nb Nb O O O Nb", "tags": "1001100011101111001100100000111001101100011111010110100111100001110011001211212221112211222111111221212222212112122211212211211122122112211122211111111111111111111111111", "positions_angstrom": [[7.481, 9.101, 12.222], [8.002, 7.991, 6.361], [7.133, 3.147, 7.732], [8.019, 6.478, 9.793], [1.184, 6.589, 10.876], [8.863, 3.274, 5.824], [6.727, 7.056, 5.975], [1.797, 2.548, 8.811], [1.793, 7.132, 13.487], [4.761, 4.933, 13.325], [3.309, 7.932, 10.242], [3.029, 1.208, 6.897], [9.474, 0.249, 12.014], [6.053, 9.908, 12.208], [9.439, 6.184, 14.383], [4.814, 8.92, 14.9], [7.755, 9.486, 5.7], [6.931, 1.698, 5.475], [4.747, 4.707, 11.702], [1.54, 0.969, 14.049], [6.109, 5.636, 8.107], [7.339, 0.576, 7.836], [0.141, 2.464, 10.963], [2.779, 5.827, 8.713], [5.842, 5.8, 6.52], [6.678, 1.872, 8.603], [9.803, 2.257, 8.28], [6.895, 0.259, 6.277], [4.573, 8.814, 9.716], [10.137, 5.787, 12.944], [0.609, 6.929, 12.341], [10.271, 7.116, 8.492], [10.006, 3.238, 6.962], [1.584, 0.567, 12.463], [4.896, 3.111, 11.386], [5.298, 10.439, 6.279], [5.883, 5.478, 10.82], [6.349, 2.384, 11.616], [10.113, 4.796, 7.407], [2.876, 5.554, 7.113], [8.895, 7.682, 9.151], [7.029, 2.083, 10.16], [7.144, 3.424, 12.574], [5.196, 9.779, 10.846], [9.022, 9.229, 11.715], [7.875, 5.838, 14.151], [8.03, 8.326, 7.946], [3.356, 5.368, 11.207], [1.516, 6.285, 6.528], [5.115, 9.318, 13.365], [0.349, 0.898, 11.47], [4.183, 9.732, 8.445], [6.28, 0.988, 12.42], [0.881, 2.665, 6.312], [4.234, 6.1, 6.39], [9.071, 8.905, 10.147], [5.453, 7.42, 15.079], [3.251, 8.443, 14.978], [2.659, 6.438, 10.207], [3.01, 3.944, 6.92], [10.464, 6.344, 7.068], [6.355, 4.455, 5.705], [4.367, 0.51, 7.483], [10.214, 8.292, 12.29], [0.633, 0.409, 9.908], [6.423, 6.303, 9.544], [2.219, 2.569, 7.231], [7.271, 3.165, 6.119], [0.427, 1.967, 9.414], [5.732, 7.75, 9.412], [9.401, 7.14, 6.062], [5.075, 1.674, 8.385], [7.568, 9.504, 20.511], [9.326, 9.641, 24.072], [4.071, 1.562, 20.834], [0.596, 9.493, 20.587], [5.825, 8.178, 22.678], [9.343, 5.371, 20.368], [2.325, 0.401, 22.492], [2.326, 2.926, 22.68], [7.576, 0.435, 24.448], [7.71, 7.968, 19.109], [0.611, 4.222, 20.571], [0.562, 6.796, 20.846], [7.574, 7.059, 22.968], [4.074, 5.685, 24.44], [10.073, 5.257, 15.546], [3.959, 2.796, 19.152], [2.326, 9.643, 24.073], [4.077, 8.493, 24.5], [9.324, 0.395, 22.489], [5.777, 0.058, 20.351], [7.439, 1.497, 20.647], [6.359, 6.232, 18.729], [9.375, 9.216, 18.779], [7.612, 6.769, 20.831], [7.76, 2.768, 19.018], [4.076, 0.435, 24.443], [2.326, 8.176, 22.681], [4.164, 6.834, 20.713], [5.826, 5.652, 22.487], [2.293, 5.341, 20.424], [4.075, 1.81, 22.973], [9.325, 2.921, 22.684], [5.826, 4.394, 24.069], [7.572, 3.245, 24.498], [4.074, 7.062, 22.97], [0.556, 2.783, 19.079], [7.574, 8.493, 24.495], [0.538, 8.041, 19.155], [2.257, 1.572, 18.922], [0.577, 3.242, 24.498], [7.658, 4.198, 20.656], [5.826, 9.644, 24.072], [9.327, 8.172, 22.68], [0.573, 5.683, 24.448], [9.329, 0.101, 20.346], [4.031, 4.275, 20.62], [9.329, 5.645, 22.487], [2.287, 0.206, 20.394], [2.32, 5.65, 22.49], [4.076, 3.244, 24.498], [9.331, 4.014, 18.779], [5.629, 1.384, 16.65], [0.575, 7.056, 22.974], [2.263, 6.779, 19.024], [5.936, 5.177, 20.4], [1.162, 10.155, 14.97], [0.576, 8.492, 24.5], [7.575, 5.686, 24.44], [1.82, 3.928, 14.729], [2.325, 4.394, 24.071], [7.574, 1.808, 22.974], [2.412, 9.237, 18.837], [2.379, 4.194, 18.631], [0.576, 1.807, 22.972], [5.825, 2.927, 22.678], [9.429, 6.735, 18.892], [5.317, 10.07, 15.889], [0.591, 1.529, 20.848], [5.828, 0.401, 22.491], [9.326, 4.393, 24.072], [0.573, 0.433, 24.444], [9.445, 1.489, 18.934], [6.455, 4.916, 16.121], [5.553, 2.743, 14.889], [8.551, 3.245, 14.948], [5.7, 8.867, 19.012], [0.226, 1.902, 14.167], [7.332, 1.981, 17.198], [4.28, 7.167, 17.55], [1.294, 7.587, 16.787], [2.629, 5.934, 17.307], [3.923, 8.117, 19.271], [3.765, 6.459, 14.203], [7.421, 7.767, 17.013], [6.055, 6.6, 16.809], [9.939, 7.69, 14.774], [0.115, 3.414, 15.354], [3.958, 2.682, 16.891], [2.938, 1.652, 14.505], [4.013, 9.515, 20.718], [3.631, 5.211, 15.772], [1.252, 8.293, 15.117], [7.082, 4.081, 14.398], [0.507, 2.768, 16.962], [5.83, 3.623, 18.974], [5.2, 1.041, 18.609], [3.68, 3.401, 15.181]]}, "run_times": ["melt and quench of 2 cells with the learned potential PET-MAD, 64 runs (169 atoms): 3,470 to 7,090 s each on 4 vCPUs (AMD EPYC, Intel Xeon).", "r²SCAN relaxation, 128 runs (169 atoms): 114 to 1,054 s each on 16 vCPUs (AMD EPYC, Intel Xeon).", "HSE06 single point, 4 runs (169 atoms): 475 to 845 s each on 16 vCPUs (AMD EPYC, Intel Xeon)."]}